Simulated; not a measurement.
{"formula": "MgZnO2", "space_group": "R-3m", "property": "point defect", "of": {"defect": "interstitial Mg"}, "method": {"name": "DD-RSH-CAM supercell at one k-point, with the atoms held where r²SCAN left them after a search in PBEsol, and corrected for its size", "program": "VASP 6.6.1, with our DFT code for the band gap and the permittivities, and pydefect 0.10.1 for the correction", "known_error": "This sort of defect wasn't checked systematically, but donors' levels deeper than 0.1 eV were 0.4 eV from measured ones on average, and anion vacancies' 0.2 eV."}, "notes": ["Charges from +2 to 0 were calculated, in a supercell of 80 atoms whose images lie 9.9 Å apart. There, at one mean-value k-point, away from Γ, VASP relaxed six defect structures with PBEsol, and then, with r²SCAN, the best at each charge that the defect held. A relaxation stops, often at its first step in the second functional, once it is predicted to gain under 4 meV more in the first or 8 meV in the second, and that gain is counted. One that runs out of steps may have up to 50 meV left. The size correction (after Kumagai and Oba) uses a static permittivity of 14.0 to 16.5 by axis.", "Only its likeliest places were calculated, so a lower one may have been missed.", "The remaining notes are on the crystal's structure and ground state.", "The gap in r²SCAN is typically 20 to 30% too narrow, by our tests."], "caution": "Some of these results are doubtful; see the notes after them.", "structure": {"cell": {"a": 3.001, "c": 14.626}, "sites": [["Mg", "3a", 0, 0, 0], ["Zn", "3b", 0, 0, 0.5], ["O", "6c", 0, 0, 0.2523]], "relaxed_in": "r²SCAN", "starting_structure": "a calculated one from the Alexandria database"}, "values": {"stable_charges": null, "transition_levels": null}, "ground_state": {"method": "r²SCAN", "program": "our DFT code", "energy_above_hull_meV_per_atom": 50, "magnetic_order": "none"}, "notes_on_the_results": {"notes": ["VASP then ran DD-RSH-CAM on three of the defect's structures and on the perfect cell, with the atoms held. Those are the states that were stable in r²SCAN or might become so, and the hybrid hasn't tested any other charge. The valence-band top is the perfect cell's highest level, moved by r²SCAN's step from its k-point to the true top, and the gap of 6.0 eV is DD-RSH-CAM's by our DFT code. DD-RSH-CAM's share of exact exchange falls from 100% at short range to 27% at long range, which is the inverse of the crystal's electronic permittivity, and is half way between at 0.3 Å.", "Its levels in DD-RSH-CAM aren't settled, since at a charge of +1 and 0 a carrier has a wide orbital, which in so small a cell gains up to 0.5 eV too much by exchange with itself.", "Counting from the valence-band top, the study from r²SCAN's energies, in HSE06's gap of 4.5 eV, has (+2/+1) shallow, about 0.067 eV from the conduction-band bottom by a hydrogen-like model; (+1/0) shallow, about 0.017 eV from the conduction-band bottom by a hydrogen-like model.", "These further numbers aren't settled. By DD-RSH-CAM's own states, at +2, +1 and 0, (+2/+1) lies 0.38 eV below the conduction-band bottom, and (+1/0) lies 0.21 eV below the conduction-band bottom. The energy of so spread an electron depends on the cell. At its one k-point, the perfect crystal's lowest empty level lies 0.74 eV above the conduction-band bottom, and the electron gains up to 0.52 eV by exchange with itself."]}, "run_times": {"this_property": ["Our DFT code, r²SCAN DFPT permittivity and Born charges with their ground state (4 atoms, 256 k-points, further k-points of its own for the field's response): 11 s on 4 vCPUs (AMD EPYC).", "Our DFT code, RPA@r²SCAN dielectric matrix at one q-point with its ground state (4 atoms, 16 k-points, 341 empty bands, 150 eV screening cutoff): 3 s on 4 vCPUs (AMD EPYC).", "Our DFT code, DD-RSH-CAM single point (4 atoms, 196 k-points): 8 s on 16 vCPUs (AMD EPYC).", "Our DFT code, DD-RSH-CAM's screened stand-in single point with band energies (4 atoms, 196 k-points, bands at 2 k-points): 15 s on 16 vCPUs (AMD EPYC).", "Our DFT code, r²SCAN single point (4 atoms, 256 k-points): 5 s on 4 vCPUs (AMD EPYC).", "Our DFT code, HSE06 single point with band energies (4 atoms, 196 k-points, bands at 2 k-points): 9 s on 16 vCPUs (AMD EPYC).", "Our DFT code, r²SCAN single point with band energies (4 atoms, 500 k-points, bands at 4 k-points): 3 s on 4 vCPUs (AMD EPYC).", "Our DFT code, r²SCAN DFPT Γ-point phonons, permittivity and Born charges with their ground state (4 atoms, 256 k-points, further k-points of its own for the field's response): 10 s on 4 vCPUs (AMD EPYC).", "pydefect, finite-size charge corrections, 8 runs: 2 to 3 s each on 4 vCPUs (Intel Xeon), summing to 17 s.", "Its runs, timed or not, include those on the perfect crystal, and the semilocal search for the defect's structures."]}}